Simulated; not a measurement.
{"material": "amorphous SiO₂/largely crystalline HfO₂ with an oxide layer of Ce, at 10.9×10¹⁴ cations/cm²", "family": "thinner and thicker dipole layers between amorphous silica and largely crystalline hafnia", "design": {"dopant": "Ce", "codopant": null, "share": 50, "cations": 12}, "added_cations_1e14_per_cm2": {"Ce": 10.88}, "method": "Learned potentials made this structure. NEP89 quenched the two films, and PET-MAD relaxed them, and then, with every mass set to 25 u, melted the middle of the stack at 5000 K, held it at 3200 K for 4.5 ps, cooled it to 1400 K in 9 ps and then to 100 K, and relaxed it. r²SCAN at 500 eV (PAW, Γ point, dipole correction) then relaxed it for up to 12 steps, towards 0.12 eV/Å. Atoms tagged 0 stayed where the potentials put them, and those tagged 2 moved as one body. The undoped stacks' and crystalline oxides' values were calculated beforehand in the DFT code, with the same PAW files. A threshold shift is the vacuum step of a blank, which is the same stack with a layer of HfO₂, less this stack's. The blank's layer has as many cations as this one. What HSE06 adds to the blank is taken from a blank with eight. No cell was tested for whether bonds still join the silica to the hafnia.", "check_against_measurements": "At this dose the method failed its check. With La, Al and Y, mean shifts from the blank were 0.37 V off, where predicting no shift gives 0.29, though the three came out in the measured order. From the stack with no layer, which wasn't the check's zero, they were 0.20 V off. The measured values were interpolated or scaled from other doses, and the other elements and quantities are unchecked at this one. No measured shift was compared for Ce.", "limits": "There is no silicon channel, gate metal or fixed charge, and the layer was put at the interface by hand. The potentials have no explicit long-range electrostatics. PET-MAD's energies favour large dipoles more than r²SCAN's do, so it probably exaggerates differences between layers. The slab's free faces can set its gap. The melt's height is fixed by an assumed volume for each oxide, which the added thickness mostly repeats.", "note": "This is one small glass. Its step scatters from glass to glass by 0.6 to 1.2 V, depending on the layer, so only the mean of many is a prediction. A state's shares are as the DFT code divides it among the atoms, and another division would give other shares.", "zero_of_the_shifts": "The blank only adds HfO₂ to HfO₂, which should shift nothing, yet its vacuum step lies 0.41 ± 0.05 V from that of the stack with no layer, for an unknown cause. So the zero of these shifts is unsure by about that much, and those from the blank were mostly more negative than the measured ones.", "threshold_shift_of_all_cells_V": {"mean": -0.742, "standard_error": 0.063, "cells": 125, "mean_from_the_stack_with_no_layer": -0.341}, "r2SCAN": {"vacuum_step_hafnia_less_silica_eV": -1.245, "slab_gap_eV": 1.517, "highest_filled_state_shares": {"O": 0.87, "Si": 0.0, "Hf": 0.02, "Ce": 0.11}, "lowest_empty_state_shares": {"O": 0.03, "Si": 0.0, "Hf": 0.0, "Ce": 0.97}, "threshold_shift_V": -0.472, "largest_force_left_eV_per_angstrom": 0.549, "dopants": {"Ce": {"effective_coordination_number": 5.37, "oxygen_bond_angstrom": 2.247, "share_of_its_oxygens_on_Si": 0.43, "share_of_its_oxygens_on_Hf": 0.43}}, "Si_O_Si_bridges": 38, "oxygens_on_one_Si": 20, "O_O_bonds": 0}, "structure_from_the_learned_potentials": {"cell_angstrom": [10.5, 10.5, 31.0], "elements": "O O Si O O O O O O Si Si Si Si O O Si O Si O O O Si Si O O Si O O Si O O O O Si O Si Si O O Si O O O O O O O O Si O O O Si O O O O Si Si Si Si O Si Si O O O O O Si O O Hf O O Hf O Hf Hf O O O Hf Hf O O Hf O Hf O Hf O O O Hf O Hf O O O O O Hf O O O O O O O O O O O O O O O O Hf O O Hf Hf O O O Hf O O Hf Hf O O O Hf O O Hf Hf O Hf Hf Hf O O O O O Ce Ce Ce Ce O O O Ce Ce O O O O Ce O Ce O Ce O O O Ce O O O Ce Ce O O O O", "tags": "110010010100100011101110111010101001111001101001011001010110000100111010212121212121211122222212111112212222111211112111111211222211222212212122111111111111111111111111111111111111", "positions_angstrom": [[7.615, 4.457, 13.92], [4.288, 8.417, 9.86], [0.344, 5.976, 6.17], [9.718, 9.804, 5.359], [4.532, 2.542, 10.522], [4.152, 6.838, 7.857], [7.251, 0.693, 5.243], [6.733, 3.871, 10.648], [0.529, 8.757, 7.477], [6.909, 10.476, 11.326], [0.458, 9.596, 8.849], [3.5, 6.407, 6.43], [5.8, 2.863, 11.478], [6.832, 5.11, 6.72], [0.654, 3.058, 7.902], [5.507, 4.121, 6.588], [6.834, 10.354, 9.712], [9.695, 9.36, 11.506], [7.913, 5.607, 9.113], [6.113, 8.684, 7.863], [2.912, 2.065, 8.599], [3.98, 3.173, 9.125], [7.721, 5.151, 10.66], [4.323, 5.068, 5.973], [3.023, 8.714, 11.976], [2.046, 7.782, 14.395], [3.097, 5.592, 17.969], [5.189, 3.599, 8.096], [1.304, 2.017, 8.945], [5.562, 2.706, 5.716], [2.779, 4.79, 14.412], [8.28, 10.356, 7.446], [1.548, 1.972, 13.824], [6.818, 10.139, 8.129], [4.544, 0.043, 5.326], [2.85, 5.457, 10.756], [7.005, 7.26, 16.213], [5.225, 3.795, 15.461], [9.785, 9.163, 9.865], [5.759, 1.071, 5.88], [3.595, 9.379, 7.477], [4.23, 5.936, 11.442], [6.54, 1.475, 11.766], [9.48, 6.137, 7.1], [10.441, 2.743, 18.247], [8.721, 3.647, 7.45], [3.735, 7.748, 5.468], [1.842, 9.356, 9.689], [0.486, 8.895, 5.843], [1.002, 2.264, 10.517], [9.098, 4.699, 11.419], [1.92, 6.02, 6.648], [4.563, 8.34, 8.281], [7.75, 7.284, 14.768], [1.916, 9.595, 5.398], [1.917, 4.724, 11.872], [0.292, 7.362, 5.274], [2.747, 8.292, 10.452], [1.56, 5.118, 13.42], [8.717, 0.44, 5.975], [3.476, 9.358, 5.848], [0.119, 4.393, 5.691], [10.071, 3.192, 6.685], [6.024, 4.324, 14.119], [9.642, 1.796, 5.973], [0.574, 0.648, 8.473], [6.011, 9.372, 12.075], [1.58, 9.316, 14.446], [0.413, 10.332, 12.006], [8.234, 5.179, 7.587], [1.912, 7.3, 15.965], [5.866, 0.78, 7.476], [6.75, 6.012, 24.23], [6.724, 3.304, 21.734], [5.002, 7.126, 23.94], [1.387, 4.418, 18.208], [6.749, 4.639, 25.703], [6.769, 7.044, 20.576], [1.503, 3.349, 25.331], [3.119, 8.714, 18.231], [3.252, 4.64, 25.701], [8.998, 0.4, 19.937], [8.502, 8.599, 25.326], [4.969, 4.382, 21.624], [1.504, 9.854, 23.744], [4.699, 0.442, 19.992], [8.516, 4.354, 21.645], [9.09, 3.501, 16.065], [3.25, 6.012, 24.228], [3.251, 9.889, 25.703], [10.252, 0.766, 24.227], [10.251, 4.642, 25.703], [3.252, 2.199, 25.757], [6.752, 7.449, 25.755], [1.462, 9.764, 21.657], [1.503, 4.603, 23.747], [8.741, 9.626, 18.239], [8.585, 3.09, 20.005], [4.516, 0.798, 16.831], [10.244, 5.57, 18.223], [8.348, 5.744, 20.066], [8.5, 4.604, 23.748], [8.502, 3.348, 25.33], [6.742, 8.472, 21.981], [10.252, 2.201, 25.755], [3.251, 7.448, 25.753], [5.002, 1.877, 23.94], [10.252, 7.452, 25.754], [1.904, 3.472, 16.549], [10.227, 0.466, 22.137], [1.524, 0.641, 20.134], [8.5, 9.853, 23.742], [7.079, 5.83, 16.956], [10.382, 3.247, 21.706], [6.812, 0.445, 21.896], [1.424, 5.95, 20.074], [8.501, 7.128, 23.939], [5.35, 8.371, 19.835], [6.79, 5.764, 22.152], [10.364, 1.972, 20.119], [3.269, 5.765, 22.029], [10.195, 5.77, 22.015], [3.233, 1.855, 20.57], [6.751, 0.763, 24.23], [9.882, 0.025, 16.897], [3.294, 0.511, 22.141], [10.251, 9.892, 25.696], [1.503, 8.599, 25.327], [5.001, 9.85, 23.746], [1.503, 1.88, 23.94], [8.55, 9.698, 21.608], [1.538, 4.568, 21.666], [5.002, 4.601, 23.745], [6.752, 2.199, 25.756], [6.752, 9.89, 25.702], [5.002, 8.596, 25.329], [3.188, 3.228, 22.037], [8.501, 1.88, 23.939], [3.251, 0.763, 24.231], [10.079, 6.932, 19.906], [1.501, 7.129, 23.938], [5.014, 9.645, 21.555], [10.25, 6.014, 24.231], [5.002, 3.348, 25.329], [4.733, 3.072, 20.037], [9.518, 7.946, 12.243], [3.636, 7.54, 14.172], [10.474, 8.396, 18.504], [9.367, 1.85, 13.84], [8.335, 4.268, 17.845], [10.166, 2.606, 12.277], [5.156, 9.656, 17.763], [1.379, 9.351, 16.936], [5.348, 3.46, 12.904], [1.792, 3.301, 19.91], [8.322, 8.322, 19.971], [3.412, 7.021, 19.719], [5.217, 7.461, 12.491], [1.183, 6.731, 13.485], [8.448, 10.356, 11.761], [3.949, 0.816, 13.959], [3.139, 8.603, 21.332], [0.013, 2.076, 15.838], [7.611, 8.43, 17.162], [2.361, 0.271, 12.762], [5.203, 5.778, 20.116], [3.506, 2.222, 15.441], [0.123, 4.435, 13.716], [2.113, 6.818, 10.238], [5.397, 7.691, 16.3], [8.886, 6.152, 13.287], [1.846, 0.799, 16.385], [5.473, 5.868, 14.103], [10.47, 8.475, 21.331], [3.99, 5.942, 15.854], [6.663, 1.875, 19.868], [6.766, 2.951, 18.113], [6.955, 0.146, 18.401], [3.108, 4.494, 9.497], [7.154, 6.347, 11.627]]}, "structure_after_r2SCAN": {"cell_angstrom": [10.5, 10.5, 31.0], "elements": "O O Si O O O O O O Si Si Si Si O O Si O Si O O O Si Si O O Si O O Si O O O O Si O Si Si O O Si O O O O O O O O Si O O O Si O O O O Si Si Si Si O Si Si O O O O O Si O O Hf O O Hf O Hf Hf O O O Hf Hf O O Hf O Hf O Hf O O O Hf O Hf O O O O O Hf O O O O O O O O O O O O O O O O Hf O O Hf Hf O O O Hf O O Hf Hf O O O Hf O O Hf Hf O Hf Hf Hf O O O O O Ce Ce Ce Ce O O O Ce Ce O O O O Ce O Ce O Ce O O O Ce O O O Ce Ce O O O O", "tags": "110010010100100011101110111010101001111001101001011001010110000100111010212121212121211122222212111112212222111211112111111211222211222212212122111111111111111111111111111111111111", "positions_angstrom": [[7.904, 4.389, 13.754], [4.326, 8.467, 9.863], [0.344, 5.976, 6.17], [9.718, 9.804, 5.359], [4.549, 2.792, 10.555], [4.152, 6.838, 7.857], [7.251, 0.693, 5.243], [6.99, 3.793, 10.735], [0.529, 8.757, 7.477], [6.99, 10.555, 11.301], [0.458, 9.596, 8.849], [3.5, 6.407, 6.43], [5.859, 2.937, 11.488], [6.832, 5.11, 6.72], [0.654, 3.058, 7.902], [5.507, 4.121, 6.588], [6.861, 10.4, 9.7], [9.74, 9.51, 11.558], [7.94, 5.596, 9.115], [6.113, 8.684, 7.863], [2.943, 2.037, 8.63], [3.962, 3.216, 9.096], [7.905, 5.144, 10.672], [4.323, 5.068, 5.973], [3.076, 8.744, 11.956], [2.368, 7.892, 14.295], [3.722, 5.9, 17.861], [5.189, 3.599, 8.096], [1.318, 2.013, 8.936], [5.562, 2.706, 5.716], [3.116, 4.942, 14.193], [8.28, 10.356, 7.446], [1.768, 2.184, 13.648], [6.818, 10.139, 8.129], [4.544, 0.043, 5.326], [2.927, 5.503, 10.583], [7.528, 7.48, 16.608], [5.613, 4.121, 15.442], [9.837, 9.162, 9.93], [5.759, 1.071, 5.88], [3.595, 9.379, 7.477], [4.374, 5.913, 11.162], [6.38, 1.454, 11.768], [9.48, 6.137, 7.1], [11.118, 3.066, 18.146], [8.721, 3.647, 7.45], [3.735, 7.748, 5.468], [1.868, 9.404, 9.677], [0.486, 8.895, 5.843], [1.049, 2.26, 10.508], [9.338, 4.787, 11.356], [1.92, 6.02, 6.648], [4.563, 8.34, 8.281], [8.36, 6.854, 15.36], [1.916, 9.595, 5.398], [2.055, 4.794, 11.748], [0.292, 7.362, 5.274], [2.771, 8.348, 10.44], [1.819, 5.234, 13.303], [8.717, 0.44, 5.975], [3.476, 9.358, 5.848], [0.119, 4.393, 5.691], [10.071, 3.192, 6.685], [6.327, 4.498, 14.019], [9.642, 1.796, 5.973], [0.574, 0.648, 8.473], [6.294, 9.329, 12.06], [1.883, 9.426, 14.365], [0.49, 10.419, 12.038], [8.234, 5.179, 7.587], [2.308, 7.424, 15.874], [5.866, 0.78, 7.476], [7.472, 6.396, 24.098], [7.429, 3.669, 21.635], [5.723, 7.51, 23.807], [2.052, 4.698, 18.094], [7.471, 5.023, 25.57], [7.471, 7.322, 20.256], [2.225, 3.732, 25.198], [3.74, 9.072, 18.009], [3.974, 5.024, 25.569], [9.67, 0.736, 19.796], [9.224, 8.983, 25.194], [5.674, 4.76, 21.516], [2.226, 10.238, 23.612], [5.384, 0.798, 19.856], [9.231, 4.698, 21.557], [9.803, 4.024, 16.02], [3.972, 6.396, 24.096], [3.973, 10.273, 25.57], [10.973, 1.15, 24.094], [10.973, 5.026, 25.571], [3.974, 2.582, 25.625], [7.474, 7.832, 25.623], [2.18, 10.145, 21.539], [2.225, 4.987, 23.614], [9.31, 9.988, 18.113], [9.287, 3.441, 19.914], [5.12, 1.142, 16.603], [10.966, 5.926, 18.124], [9.164, 6.084, 20.049], [9.222, 4.988, 23.615], [9.224, 3.732, 25.198], [7.445, 8.81, 21.715], [10.973, 2.584, 25.622], [3.972, 7.832, 25.621], [5.723, 2.261, 23.808], [10.973, 7.835, 25.622], [2.616, 3.778, 16.445], [10.935, 0.852, 21.988], [2.234, 1.005, 20.01], [9.222, 10.237, 23.61], [7.784, 6.658, 17.974], [11.099, 3.618, 21.603], [7.517, 0.803, 21.749], [2.141, 6.344, 19.961], [9.223, 7.512, 23.807], [6.016, 8.73, 19.618], [7.485, 6.15, 21.973], [11.048, 2.307, 20.046], [3.974, 6.141, 21.917], [10.96, 6.149, 21.93], [3.935, 2.234, 20.467], [7.473, 1.147, 24.098], [10.478, 0.369, 16.79], [4.001, 0.877, 22.013], [10.972, 10.276, 25.564], [2.224, 8.983, 25.194], [5.723, 10.234, 23.613], [2.225, 2.264, 23.807], [9.231, 10.032, 21.461], [2.253, 4.962, 21.553], [5.724, 4.985, 23.612], [7.474, 2.582, 25.624], [7.474, 10.274, 25.569], [5.724, 8.98, 25.196], [3.896, 3.594, 21.94], [9.223, 2.263, 23.806], [3.973, 1.147, 24.098], [10.802, 7.301, 19.795], [2.223, 7.512, 23.806], [5.734, 9.983, 21.397], [10.972, 6.398, 24.098], [5.724, 3.731, 25.196], [5.442, 3.432, 19.949], [9.464, 8.174, 12.414], [3.97, 7.684, 14.065], [11.108, 8.738, 18.318], [9.657, 1.958, 13.977], [9.054, 4.704, 17.84], [10.247, 2.729, 12.283], [5.79, 10.055, 17.622], [1.943, 9.628, 16.792], [5.492, 3.568, 12.942], [2.485, 3.662, 19.809], [9.027, 8.676, 19.777], [4.1, 7.4, 19.544], [5.368, 7.446, 12.247], [1.462, 6.859, 13.4], [8.56, 10.646, 11.666], [4.164, 0.905, 13.73], [3.842, 8.976, 21.163], [0.494, 2.38, 15.732], [8.03, 9.013, 16.895], [2.494, 0.398, 12.646], [5.826, 6.13, 19.992], [3.98, 2.416, 15.183], [0.375, 4.576, 13.642], [2.162, 6.88, 10.164], [5.904, 7.652, 16.466], [9.092, 6.207, 13.359], [2.411, 1.076, 16.145], [5.942, 6.082, 13.931], [11.18, 8.868, 21.165], [4.34, 6.12, 15.75], [7.354, 2.252, 19.771], [7.455, 3.472, 18.041], [7.594, 0.579, 18.277], [3.03, 4.528, 9.312], [7.331, 6.346, 11.61]]}, "run_times": ["melt and quench of 2 cells with the learned potential PET-MAD, 64 runs (180 atoms): 2,544 to 5,465 s each on 4 vCPUs (AMD EPYC, Intel Xeon).", "r²SCAN relaxation, 127 runs (180 atoms): 558 to 12,392 s each on 16 vCPUs (AMD EPYC, Intel Xeon).", "HSE06 single point, 4 runs (180 atoms): 775 to 987 s each on 16 vCPUs (AMD EPYC, Intel Xeon)."]}